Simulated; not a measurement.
{"formula": "VCr2PtN", "space_group": "P4/mmm", "property": "magnetic ground state among collinear orders", "method": {"name": "r²SCAN", "program": "dft", "known_error": "On metals of V to Ni other than oxides and halides in our tests, it told rightly whether a magnet has a net moment or is an antiferromagnet in 82 of 96, made strong magnets' net moments 14% too large on average, and gave moments to 13 of 22 that have no magnetic order. Its competing phases and elements may have used any of our builds. Put on one zero, their energies agreed within 0.13 meV per atom in nine of ten, but about one magnetic run in fifty ended in another state."}, "notes": ["The moments are spins alone, and a site's is that within a sphere whose radius is about 0.4 of its atom's shortest bond.", "The values with spin–orbit coupling rest on a further run, with no atom moved and the spins started along c. All the others leave it out.", "Plain r²SCAN's moments in the antiferromagnetic metals that we tested were about right where the measured ones are large, but 1 to 2 μB too high where those are about 2 μB or less. Plain r²SCAN also gives moments, small or large, to many metals that have no magnetic order.", "r²SCAN puts the magnetic metals Cr, Fe and Co too low in energy beside many of their compounds, so this crystal's energy above the hull may be too high."], "caution": "Some of these results are doubtful; see the notes after them.", "values": {"magnetic_order": "antiferromagnetic", "kind_of_order_is_decided_in_this_method": true, "net_moment_μB_per_formula_unit": 0.0, "site_moments_μB": {"Cr": [2.17, -2.17]}, "with_spin_orbit": {"sizes_of_spin_moments_μB": {"V": 0.0, "Cr": 2.16}, "net_spin_moment_μB_per_formula_unit": 0.0}, "without_it_on_the_same_k_points": {"sizes_of_spin_moments_μB": {"V": 0.24, "Cr": 2.16}, "net_spin_moment_μB_per_formula_unit": 0.27}, "list_of_orders": [{"order": "spins opposed in half of the Cr–V pairs at 2.78 Å, all of the Cr–Cr pairs at 2.83 Å, none of the V–V pairs at 3.86 Å and none of the bridged Cr–Cr pairs at 4.01 Å (0.9 μB on V)", "energy_meV_per_magnetic_atom": -122}, {"order": "spins opposed in half of the Cr–V pairs at 2.78 Å, half of the Cr–Cr pairs at 2.83 Å, all of the V–V pairs at 3.86 Å and all of the bridged Cr–Cr pairs at 4.01 Å (1.0 μB on V)", "energy_meV_per_magnetic_atom": -46}, {"order": "spins opposed in half of the Cr–V pairs at 2.78 Å, half of the Cr–Cr pairs at 2.83 Å, none of the V–V pairs at 3.86 Å and all of the bridged Cr–Cr pairs at 4.01 Å (0.9 μB on V)", "energy_meV_per_magnetic_atom": -23}, {"order": "Cr opposed to V (spins opposed in all of the Cr–V pairs at 2.78 Å, none of the Cr–Cr pairs at 2.83 Å, none of the V–V pairs at 3.86 Å and none of the bridged Cr–Cr pairs at 4.01 Å) (1.2 μB on V)", "energy_meV_per_magnetic_atom": 0}]}, "structure": {"cell": {"a": 3.918, "c": 3.924}, "sites": [["V", "1a", 0, 0, 0], ["Cr", "2e", 0, 0.5, 0.5], ["Pt", "1c", 0.5, 0.5, 0], ["N", "1b", 0, 0, 0.5]], "relaxed_in": "r²SCAN", "starting_structure": "a calculated one from the Open Quantum Materials Database"}, "ground_state": {"method": "r²SCAN", "program": "dft", "energy_above_hull_meV_per_atom": 81}, "notes_on_the_results": {"notes": ["By their coarse meshes of k-points, the list's energies can be several meV off.", "Spins are opposed in all of the Cr–Cr pairs at 2.77 Å and in none at 3.92 Å. The spins form alternating (100) layers, 2.0 Å apart. The pairs that N bridges at over 140° are Cr–N–Cr at 3.92 Å (180°), all parallel.", "This is the lowest state found from eight collinear starts. The list's distances and energies, per Cr, are from rougher runs with fewer k-points, on the structure relaxed from parallel spins. The order that ends lowest has all of Cr–Cr at 2.83 Å and none of bridged Cr–Cr at 4.01 Å opposed. With the two compared states relaxed and with the full k-points, this state lies 148 meV per Cr below the state that parallel spins led to. Some spins of a parallel start turned over by themselves, so there is no relaxed parallel state to compare with. The list leaves out further states, from −14.3 up."]}}